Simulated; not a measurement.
{"formula": "C10H10AuN2O2S8", "space_group": "P2_1/c", "property": "optical response and colour of a metal", "method": {"name": "r²SCAN+rVV10", "program": "dft", "known_error": "In our tests on 21 metals, its reflectance near 633 nm missed the measured one by 4 percentage points in the median, but by 19 to 28 in copper, TiN and AuAl₂, and in an earlier test by 38 in VN."}, "notes": ["The spectrum is that of independent particles, without local fields or spin–orbit coupling. The free electrons' damping isn't calculated, but taken as 0.1 eV. The transitions between bands are smeared by 0.1 eV, and their lifetimes, which would smooth peaks and dips, are left out.", "A reflectance is a flat surface's at normal incidence, and the colour is that of its mirror reflection in daylight. They and ε are means over polarisations. The film is free-standing and has that mean ε, and the sunlight is AM1.5G. The sphere is far smaller than the wavelength, and a value for a range is a mean over photon energy. The dip is the lowest clear local minimum from 390 to 750 nm, and its place is only rough.", "The lowest plasmon is taken as the first energy at which ε₁ rises through zero with an ε₂ under 2, or under 5 if that zero is sharp. The strongest peak of energy loss can lie far higher."], "structure": {"cell": {"a": 14.253, "b": 4.019, "c": 14.482, "beta": 93.65}, "sites": [["N", "4e", 0.2716, 0.1567, 0.1682], ["H", "4e", 0.3039, -0.022, 0.5742], ["H", "4e", 0.3649, 0.0697, 0.9537], ["H", "4e", 0.3751, -0.0166, 0.68], ["H", "4e", 0.4557, 0.0117, 0.1314], ["H", "4e", 0.4655, 0.1609, 0.5517], ["Au", "2a", 0, 0, 0], ["C", "4e", 0.126, 0.5804, 0.6825], ["C", "4e", 0.1849, 0.0823, 0.1252], ["C", "4e", 0.285, 0.0484, 0.2574], ["C", "4e", 0.3415, 0.1372, 0.6251], ["C", "4e", 0.4162, 0.1628, 0.0796], ["O", "4e", 0.3779, 0.5554, 0.5105], ["S", "4e", 0.0114, 0.6816, 0.6533], ["S", "4e", 0.1556, 0.1818, 0.0115], ["S", "4e", 0.1831, 0.6498, 0.79], ["S", "4e", 0.382, 0.0851, 0.3255]], "relaxed_in": "r²SCAN+rVV10", "starting_structure": "a measured one from the Crystallography Open Database"}, "values": {"unscreened_plasma_energy_of_free_electrons_eV": 0.62, "least_unscreened_plasma_energy_over_polarisations_eV": 0.1, "polarisation_of_plasmon_and_onset": "in the direction in which the crystal conducts best", "lowest_plasmon_eV": 0.52, "interband_onset_eV": 2.6, "width_of_clear_window_above_plasmon_eV": 2.08, "reflectance_percent": {"450 nm": 22, "550 nm": 15, "633 nm": 21, "650 nm": 21}, "permittivity_at_633_nm": {"ε1": 6.5, "ε2": 3.7}, "dip_in_reflectance": {"wavelength_nm": 540, "reflectance_percent": 15}, "interband_ε2": {"0.5 eV": 8.1, "0.75 eV": 0.33, "1 eV": 1.8, "1.25 eV": 0.66, "1.5 eV": 0.63, "2 eV": 4.2, "3 eV": 2.1, "5 eV": 1.3}, "colour_CIELAB": {"L*": 50, "a*": 9, "b*": -4, "C*": 10}, "sunlight_absorbed_by_an_opaque_piece_percent": 82, "daylight_through_a_10_nm_film_percent": 75, "width_of_hyperbolic_range_eV": 0.19, "absorption_of_a_small_sphere_in_water_um2_per_um3": {"400 to 700 nm": 7.1, "700 to 1350 nm": 1.5}, "mean_interband_ε2_from_800_to_2500_nm": 1.2}, "ground_state": {"method": "r²SCAN+rVV10", "program": "dft", "energy_above_hull_meV_per_atom": 221, "magnetic_order": "none"}, "notes_on_the_results": {"notes": ["The free electrons' plasma energy is 0.62 eV (1.0 along b, 0.4 perpendicular to the ab plane and 0.1 along a). The plasmon is given for light polarised in the direction in which the crystal conducts best. With the transitions between bands, the lowest plasmon lies at 0.52 eV, where that polarisation's ε₁ rises through zero and ε₂, with the free electrons' part, is 0.72.", "Up to 8 eV, the mean ε₂ of the transitions between bands has 7 peaks, of which the lowest in energy and the most prominent are 1.8 at 1.0 eV, 4.2 at 2.0 eV, 4.3 at 2.7 eV and 5.1 at 3.8 eV. For light polarised in the direction in which the crystal conducts best, the ε₂ of the transitions between bands first reaches 1 at 2.60 eV. It stays under 1 from the plasmon up to 2.60 eV, which is a clear window of 2.08 eV.", "At 633 nm, by axis, ε is 3.8 + 0.26i along b, 5.0 + 1.3i at 20° from c and 11 + 9.7i at 23° from a. Depending on the polarisation, the reflectance runs from 11 to 37%, a contrast of 27 points by the unrounded values.", "Between 0.5 and 5 eV, a small sphere of it in water absorbs with its most prominent peak at 0.68 eV, where its cross-section for each volume is 39 μm² per μm³ and ε is −3.3 + 0.47i for the polarisation that absorbs most. The sphere's plasmon needs ε₁ near −3.5 and a small ε₂.", "From 0.54 eV to 0.73 eV the crystal is hyperbolic: ε₁ is negative for one polarisation and positive for another, and in both larger in size than ε₂. The loss matters least at 0.68 eV, where ε is −3.3 + 0.47i at 41° from a and 5.8 + 0.26i at 37° from c. Its lower end is set by the negative ε₁, and just beyond it ε is −17 + 17i at 43° from a. Its upper end is set by the negative ε₁, and just beyond it ε is 0.15 + 0.24i at 40° from a.", "The remaining notes are on the crystal's structure and ground state.", "The ground state's Fermi level lies about 0.3 eV below a gap of about 0.4 eV, with 2 holes between them for every 66 atoms."]}, "run_times": {"this_property": ["r²SCAN+rVV10 single point with independent-particle optics (66 atoms, 84 k-points, 42-point k-mesh for the optics, 401 bands, k·p interpolation between the k-points): 2.8 min on 16 vCPUs (Intel Xeon)."]}}